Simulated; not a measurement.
{"formula": "La6AgGa2", "space_group": "Immm", "property": "relaxed structure and formation energy", "method": {"name": "r²SCAN", "program": "dft", "known_error": "On alloys and other crystals with few anions or none in our tests, it missed measured formation enthalpies by 0.05 eV per atom and volumes by 1.5% on average. Its competing phases and elements may have used any of our builds. Put on one zero, their energies agreed within 0.13 meV per atom in nine of ten, but about one magnetic run in fifty ended in another state."}, "notes": ["A learned potential took the relaxation's first steps, and DFT finished it. No distortion of lower symmetry was looked for, except any that an order of spins or orbitals brings, so the crystal may be unstable against one.", "The hull is built from a list of measured and predicted phases of these elements, in the same method. Most of those were relaxed by a learned potential and then loosely by DFT, which in a few left the potential's cell as it was.", "In our tests the cohesive energies of 22 transition metals missed by 0.4 eV per atom on average, and a compound carries its elements' errors in proportion.", "The states at the Fermi level are averaged over about 0.1 eV.", "A label such as La1 counts that element's sites, in the structure's order.", "The formation energy is relative to double hcp La, fcc Ag and α-Ga.", "Our list of phases has no other structure of this formula, so none was compared."], "caution": "Some of these results are doubtful; see the notes after them.", "values": {"formation_energy_eV_per_atom": -0.346, "energy_above_hull_meV_per_atom": 49, "cohesive_energy_eV_per_atom": 3.92, "band_gap_eV": 0.0, "states_at_fermi_level_per_eV_per_atom": 0.91, "unenhanced_sommerfeld_coefficient_mJ_per_K2_per_mol_of_atoms": 2.14, "density_g_per_cm3": 6.3, "volume_Å3_per_atom": 31.63, "magnetic_order": "ferromagnetic", "kind_of_order_is_decided_in_this_method": false, "net_moment_μB_per_formula_unit": 1.13, "dimensions_of_bonding": 3, "is_polar": false, "nearest_neighbours_Å": {"Ga–Ga": 2.56, "La–Ga": 3.09, "La–Ag": 3.25}, "neighbours": {"La1": "3 Ga (1 at 3.09 and 2 at 3.16 Å), 1 Ag at 3.58 Å and 9 La at 3.68 to 3.96 Å", "La2": "2 Ga at 3.21 and 3.41 Å, 2 Ag at 3.29 and 3.40 Å and 9 La at 3.74 to 3.96 Å", "La3": "3 Ga (2 at 3.23 and 1 at 3.34 Å), 2 Ag at 3.25 and 4.16 Å and 9 La at 3.44 to 3.96 Å", "Ag1": "8 La (4 at 3.25 and 4 at 3.40 Å)", "Ag2": "12 La (4 at 3.29, 4 at 3.58 and 4 at 4.16 Å) [distorted icosahedron]", "Ga1": "1 Ga at 2.98 Å and 8 La (4 at 3.16, 2 at 3.21 and 2 at 3.34 Å)", "Ga2": "1 Ga at 2.56 Å and 8 La (2 at 3.09, 4 at 3.23 and 2 at 3.41 Å)"}, "shortest_distances_of_other_pairs_Å": {"Ag–Ga": 3.62}, "lowest_mixture_of_other_formulas": [{"formula": "La3Ga", "space_group": "P2_1/c", "share_of_atoms": 0.556, "formation_energy_eV_per_atom": -0.38, "structure_is_from": "our own calculations"}, {"formula": "La5Ga3", "space_group": "P4/ncc", "share_of_atoms": 0.222, "formation_energy_eV_per_atom": -0.557, "structure_is_from": "the Materials Project"}, {"formula": "LaAg", "space_group": "Pnma", "share_of_atoms": 0.222, "formation_energy_eV_per_atom": -0.268, "structure_is_by_analogy": true}], "energy_above_that_mixture_meV_per_atom": 49}, "structure": {"cell": {"a": 10.215, "b": 10.331, "c": 10.789}, "sites": [["La", "8l", 0, 0.2971, 0.3296], ["La", "8m", 0.1936, 0, 0.2562], ["La", "8n", 0.1685, 0.2668, 0], ["Ag", "2a", 0, 0, 0], ["Ag", "2c", 0.5, 0.5, 0], ["Ga", "4e", 0.354, 0, 0], ["Ga", "4j", 0.5, 0, 0.3812]], "relaxed_in": "r²SCAN", "before_relaxation": {"source": "a calculated one from the Alexandria database", "space_group": "Immm", "cell": {"a": 10.08, "b": 10.346, "c": 10.799}, "sites": [["La", "8l", 0, 0.2923, 0.328], ["La", "8m", 0.1954, 0, 0.2549], ["La", "8n", 0.1739, 0.2695, 0], ["Ag", "2a", 0, 0, 0], ["Ag", "2c", 0.5, 0.5, 0], ["Ga", "4e", 0.3578, 0, 0], ["Ga", "4j", 0.5, 0, 0.3791]]}}, "notes_on_the_results": {"notes": ["The magnetic order is undecided, since the lowest states are too close to rank with confidence. DFT often gives a metal weak moments that the real one lacks, so this one's may not be real."]}, "run_times": {"relaxation_and_ground_state": ["The learned potential PET-MAD, first guess at the structure, which DFT may not use (18 atoms): 10 s on 4 vCPUs (Intel Xeon).", "r²SCAN single point, 2 runs (18 atoms): 27 s (72 k-points, light settings) and 2.2 min (3×3×3 k-mesh, spin-polarised) on 4 vCPUs (Intel Xeon).", "r²SCAN single point, 9 runs: from 14 s (18 atoms, 192 k-points) to 4.0 min (18 atoms, 72 k-points, spin-polarised, light settings) on 16 vCPUs, summing to 14 min.", "r²SCAN relaxation (18 atoms, 72 k-points, spin-polarised, 8 steps): 1.9 min on 16 vCPUs (AMD EPYC).", "r²SCAN single point with band energies (18 atoms, 192 k-points, bands at 90 k-points, spin-polarised): 4.1 min on 16 vCPUs (Intel Xeon).", "Together these used 5.6 vCPU-hours."]}}